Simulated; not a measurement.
{"material": "amorphous La₀.₈Al₀.₂O₁.₅ on GaN", "family": "amorphous insulators on GaN and silicon carbide", "design": {"channel": "GaN", "host": "La", "guest": "Al", "share": 0.2, "nitrogen": 0}, "what": "one cell of amorphous La₀.₈Al₀.₂O₁.₅", "formula": "Al8La32O60", "method": "Quenched from the melt with the learned potential PET-MAD, which also gave the vibrations, and relaxed with its cell in r²SCAN (our DFT code). The gap with vibrations is from one snapshot, so its difference from the gap at rest is noisy. A gap is at Γ. It passes over one filled level for every 20 anions, and up to as many empty ones that are spread over fewer than ten atoms. The optical permittivity is from r²SCAN in VASP.", "check_against_measurements": {"summary": "Barriers for holes were compared with 18 photoemission values from three groups, mostly of simple oxides on GaN. A change of insulator within one group's values was 0.63 eV off, against 1.03 eV for predicting no change, but among the metal oxides alone it was hardly better than predicting no change. Barriers for electrons failed the same check (1.6 eV off, no better than no change), and oxynitrides, the interface's own dipole and the other properties are unchecked.", "properties": {"barrier for holes": {"bar": "missed, with an error in a change of 0.63 eV, where 0.5 was allowed and predicting no change gives 1.03", "least_change_taken_as_resolved": "0.65 eV"}}, "failed": {"barrier for electrons": "an error in a change of 1.63 eV, against a bar of 0.50 and 1.60 for predicting no change"}}, "known_limit": "Against 12 measured cases on GaN and SiC, ten of this method's conduction edges were within about 0.8 eV, as often high as low. MgO's was about 3 eV too low, and that of an oxide of Al and Ti 1.5 eV too high. So a change in the barrier for electrons between insulators was no better than predicting none.", "caveats": ["By our own rule, a cell is partly crystallised if its cations' strongest Bragg peak is over half a perfect crystal's. Glassy ones have 0.15 to 0.4 of it, and some lie between.", "The hybrid's gaps of these glasses can miss those of real films by about 2 eV either way. Silica's is 9.9 eV against a measured 8.9 (Afanas'ev and Stesmans, 2000), and MgO's barriers on GaN are 2.3 eV for holes and 0.1 for electrons, against a measured 1.2 and 2.8 (Supardan and colleagues, 2019)."], "quench_ps": 13.8, "partly_crystallised": false, "density_g_cm3": 5.724, "optical_permittivity_zz": 3.928, "gap_ev": {"r2scan": 4.08, "hse06": 5.086, "dielectric_dependent_pbe0": 5.867, "dielectric_dependent_pbe0_with_vibrations": 5.276}, "cations": {"Al": {"anions_around": 4.125, "median_bond_angstrom": 1.779}, "La": {"anions_around": 6.531, "median_bond_angstrom": 2.485}}, "largest_force_left_ev_angstrom": 0.021, "structure_from_learned_potential": {"lattice_angstrom": [[11.806, 0.0, 0.0], [0.0, 11.806, 0.0], [0.0, 0.0, 11.806]], "sites_fractional": [["O", 0.6994, 0.3282, 0.5593], ["La", 0.295, 0.227, 0.7108], ["O", 0.1977, 0.9814, 0.0354], ["O", 0.6167, 0.1286, 0.8654], ["La", 0.1978, 0.4563, 0.9654], ["La", 0.921, 0.8688, 0.2331], ["O", 0.5883, 0.6821, 0.7005], ["La", 0.4259, 0.6287, 0.7926], ["O", 0.4985, 0.186, 0.336], ["O", 0.9102, 0.8784, 0.5812], ["La", 0.332, 0.0797, 0.4519], ["O", 0.8636, 0.0816, 0.8771], ["La", 0.6308, 0.3421, 0.208], ["O", 0.1302, 0.5542, 0.8089], ["O", 0.9088, 0.107, 0.6595], ["Al", 0.4465, 0.1305, 0.2047], ["La", 0.8534, 0.4104, 0.4789], ["La", 0.6035, 0.9178, 0.3434], ["O", 0.8039, 0.3387, 0.7817], ["La", 0.2051, 0.7966, 0.9472], ["O", 0.2994, 0.1095, 0.2344], ["O", 0.1437, 0.9662, 0.8062], ["La", 0.417, 0.614, 0.4567], ["Al", 0.9911, 0.6774, 0.0665], ["O", 0.109, 0.2758, 0.6559], ["O", 0.534, 0.0184, 0.1636], ["O", 0.3807, 0.8336, 0.0855], ["O", 0.989, 0.7315, 0.9287], ["O", 0.7707, 0.5356, 0.9124], ["La", 0.9715, 0.0432, 0.4931], ["La", 0.3291, 0.3526, 0.2681], ["O", 0.2969, 0.4885, 0.1416], ["Al", 0.6292, 0.5172, 0.975], ["O", 0.3278, 0.699, 0.2831], ["O", 0.3213, 0.3633, 0.8483], ["O", 0.0983, 0.7655, 0.1287], ["O", 0.0881, 0.7773, 0.3565], ["O", 0.9211, 0.2365, 0.3961], ["O", 0.8114, 0.775, 0.7849], ["La", 0.9848, 0.2301, 0.8063], ["La", 0.7095, 0.7896, 0.6022], ["La", 0.4916, 0.9738, 0.7903], ["Al", 0.5189, 0.8892, 0.0878], ["O", 0.4908, 0.4908, 0.5933], ["O", 0.5473, 0.4622, 0.8598], ["O", 0.2894, 0.6568, 0.6249], ["La", 0.7092, 0.1594, 0.6951], ["O", 0.1379, 0.1838, 0.9299], ["La", 0.6591, 0.4893, 0.6954], ["La", 0.5103, 0.319, 0.5037], ["O", 0.5952, 0.9116, 0.9631], ["O", 0.8003, 0.2193, 0.1828], ["O", 0.4116, 0.9232, 0.367], ["O", 0.8173, 0.5862, 0.6], ["O", 0.0743, 0.7392, 0.6826], ["O", 0.3054, 0.2735, 0.4972], ["O", 0.3072, 0.6273, 0.9589], ["La", 0.1297, 0.373, 0.4854], ["Al", 0.8637, 0.1416, 0.2911], ["O", 0.046, 0.542, 0.0909], ["O", 0.3561, 0.0248, 0.639], ["O", 0.1609, 0.994, 0.4906], ["Al", 0.1573, 0.6096, 0.6738], ["O", 0.3505, 0.8218, 0.8007], ["O", 0.6806, 0.3505, 0.0043], ["La", 0.2335, 0.8712, 0.644], ["O", 0.2575, 0.4916, 0.3969], ["Al", 0.8021, 0.3845, 0.9239], ["La", 0.9749, 0.7051, 0.4936], ["O", 0.0661, 0.5316, 0.5857], ["La", 0.7048, 0.64, 0.2804], ["O", 0.822, 0.7659, 0.3725], ["O", 0.5893, 0.7322, 0.4255], ["O", 0.5009, 0.2392, 0.6887], ["La", 0.2596, 0.8747, 0.246], ["O", 0.9338, 0.3497, 0.9798], ["O", 0.9996, 0.4991, 0.3575], ["La", 0.4909, 0.2761, 0.9104], ["O", 0.1257, 0.322, 0.2148], ["La", 0.4326, 0.635, 0.1179], ["O", 0.8585, 0.6882, 0.1357], ["O", 0.3525, 0.1011, 0.8706], ["O", 0.7697, 0.4481, 0.3088], ["O", 0.9891, 0.0643, 0.2463], ["O", 0.4952, 0.4523, 0.3355], ["La", 0.1265, 0.1429, 0.1334], ["La", 0.1523, 0.5988, 0.2644], ["La", 0.9391, 0.9236, 0.7766], ["La", 0.7354, 0.765, 0.9756], ["O", 0.6414, 0.9732, 0.6492], ["Al", 0.2145, 0.0569, 0.9066], ["O", 0.8211, 0.9196, 0.0726], ["O", 0.6124, 0.5242, 0.1264], ["O", 0.5656, 0.6573, 0.9587], ["O", 0.4608, 0.2526, 0.1179], ["La", 0.9413, 0.3968, 0.1858], ["La", 0.9317, 0.6084, 0.7848], ["O", 0.5996, 0.7949, 0.1782], ["La", 0.735, 0.0813, 0.0189], ["O", 0.7918, 0.0245, 0.3497]]}, "structure_after_r2scan": {"lattice_angstrom": [[11.916, -0.161, -0.087], [-0.161, 11.83, -0.195], [-0.087, -0.195, 11.573]], "sites_fractional": [["O", 0.6916, 0.3405, 0.5553], ["La", 0.2829, 0.2186, 0.707], ["O", 0.1949, 0.9893, 0.0363], ["O", 0.6246, 0.1257, 0.8447], ["La", 0.1918, 0.4445, 0.9632], ["La", 0.898, 0.886, 0.2335], ["O", 0.593, 0.6974, 0.7122], ["La", 0.4218, 0.6178, 0.7859], ["O", 0.5052, 0.1994, 0.3342], ["O", 0.0013, 0.8944, 0.5917], ["La", 0.353, 0.0852, 0.4591], ["O", 0.8925, 0.0948, 0.9077], ["La", 0.6318, 0.3435, 0.2132], ["O", 0.1071, 0.5091, 0.8007], ["O", 0.8863, 0.0964, 0.6696], ["Al", 0.45, 0.1342, 0.202], ["La", 0.8549, 0.4237, 0.4844], ["La", 0.6042, 0.9236, 0.3563], ["O", 0.8017, 0.3372, 0.7753], ["La", 0.22, 0.8031, 0.9424], ["O", 0.3045, 0.1245, 0.2344], ["O", 0.149, 0.9648, 0.8054], ["La", 0.409, 0.6165, 0.457], ["Al", 0.9902, 0.6905, 0.0816], ["O", 0.0958, 0.2201, 0.6245], ["O", 0.5356, 0.0221, 0.1672], ["O", 0.3777, 0.8345, 0.0839], ["O", 0.009, 0.7432, 0.9421], ["O", 0.7658, 0.5356, 0.9117], ["La", 0.0044, 0.0682, 0.5085], ["La", 0.3344, 0.3517, 0.2606], ["O", 0.2953, 0.4843, 0.1358], ["Al", 0.6269, 0.5121, 0.9771], ["O", 0.3351, 0.696, 0.2811], ["O", 0.3223, 0.3588, 0.8414], ["O", 0.0757, 0.7789, 0.1778], ["O", 0.1563, 0.748, 0.428], ["O", 0.9237, 0.248, 0.407], ["O", 0.8212, 0.7879, 0.7863], ["La", 0.979, 0.2351, 0.8038], ["La", 0.7088, 0.7876, 0.6015], ["La", 0.4802, 0.967, 0.7727], ["Al", 0.5155, 0.8929, 0.0885], ["O", 0.4951, 0.5037, 0.6024], ["O", 0.5491, 0.4521, 0.8563], ["O", 0.2821, 0.6164, 0.6316], ["La", 0.6976, 0.1571, 0.6649], ["O", 0.1441, 0.1924, 0.925], ["La", 0.6653, 0.4982, 0.7007], ["La", 0.5001, 0.3342, 0.5062], ["O", 0.5832, 0.9126, 0.956], ["O", 0.8008, 0.2235, 0.1886], ["O", 0.417, 0.9258, 0.3713], ["O", 0.821, 0.5943, 0.6075], ["O", 0.0757, 0.705, 0.6904], ["O", 0.299, 0.276, 0.4934], ["O", 0.2985, 0.623, 0.9494], ["La", 0.1239, 0.3557, 0.4606], ["Al", 0.8617, 0.1499, 0.3014], ["O", 0.0449, 0.5543, 0.091], ["O", 0.3354, 0.0109, 0.6379], ["O", 0.1807, 0.9964, 0.437], ["Al", 0.1476, 0.5741, 0.6714], ["O", 0.346, 0.8127, 0.788], ["O", 0.6845, 0.349, 0.0052], ["La", 0.2098, 0.857, 0.6208], ["O", 0.2584, 0.4838, 0.393], ["Al", 0.8002, 0.3864, 0.9202], ["La", 0.9846, 0.7015, 0.4946], ["O", 0.0529, 0.4988, 0.5755], ["La", 0.7028, 0.6453, 0.2791], ["O", 0.8286, 0.7742, 0.3876], ["O", 0.5923, 0.7304, 0.4283], ["O", 0.4848, 0.2191, 0.6686], ["La", 0.2515, 0.8726, 0.2735], ["O", 0.9339, 0.3619, 0.9748], ["O", 0.9954, 0.5147, 0.3506], ["La", 0.4917, 0.2676, 0.9023], ["O", 0.1192, 0.3245, 0.2249], ["La", 0.4297, 0.6372, 0.1141], ["O", 0.8492, 0.6981, 0.1301], ["O", 0.3543, 0.0997, 0.8692], ["O", 0.7706, 0.4586, 0.3074], ["O", 0.9842, 0.0724, 0.2587], ["O", 0.4925, 0.4613, 0.3388], ["La", 0.1231, 0.1399, 0.1404], ["La", 0.1598, 0.5941, 0.2669], ["La", 0.9506, 0.935, 0.7943], ["La", 0.7201, 0.7703, 0.9674], ["O", 0.6217, 0.9691, 0.6053], ["Al", 0.2156, 0.0626, 0.9076], ["O", 0.8079, 0.9286, 0.0699], ["O", 0.6058, 0.5219, 0.1289], ["O", 0.5628, 0.6486, 0.9579], ["O", 0.4681, 0.2503, 0.1097], ["La", 0.9375, 0.4039, 0.1825], ["La", 0.9368, 0.614, 0.8017], ["O", 0.599, 0.7988, 0.1748], ["La", 0.7341, 0.0918, 0.0144], ["O", 0.7839, 0.0341, 0.3534]]}, "run_times": ["r²SCAN and HSE06 on the channel's crystal in our DFT code (4 atoms): 11 s on 16 vCPUs (Intel Xeon).", "melt, quench and vibrations of the glass with PET-MAD, 6 runs (100 atoms): 1,351 to 2,062 s each on 4 vCPUs (AMD EPYC).", "r²SCAN relaxation of the glass in our DFT code, 6 runs (100 atoms): 191 to 629 s each on 16 vCPUs (AMD EPYC, Intel Xeon).", "levels of the glass in our DFT code, once with HSE06 and twice with dielectric-dependent PBE0, 6 runs (100 atoms): 270 to 634 s each on 16 vCPUs (AMD EPYC, Intel Xeon).", "melt and quench of the insulator on the channel with PET-MAD, 10 runs (277 atoms): 953 to 3,309 s each on 16 vCPUs (AMD EPYC, Intel Xeon).", "r²SCAN relaxation of the stack in our DFT code, 10 runs (367 atoms): 498 to 1,137 s each on 16 vCPUs (AMD EPYC, Intel Xeon)."]}